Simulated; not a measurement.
{"formula": "Sr3GaIrO7", "space_group": "Cm", "property": "relaxed structure and formation energy", "method": {"name": "r²SCAN", "program": "Our DFT code, and our DFT code for spin–orbit coupling, in r²SCAN's locally collinear form", "known_error": "On oxides and halides in our tests, it missed measured formation enthalpies by 0.07 eV per atom and volumes by 1% on average. Its competing phases and elements may have used any of our builds. Put on one zero, their energies agreed within 0.13 meV per atom in nine of ten, but about one magnetic run in fifty ended in another state."}, "notes": ["A learned potential took the relaxation's first steps, and DFT finished it. No distortion of lower symmetry was looked for, except any that an order of spins or orbitals brings, so the crystal may be unstable against one.", "The values with spin–orbit coupling rest on a further run, with no atom moved and the spins started along c. All the others leave it out. In our tests on six compounds, our DFT code and VASP differed by 0.01 eV per atom on average in the coupling's effect on the formation energy.", "The hull is built from a list of measured and predicted phases of these elements, in the same method. Most of those were relaxed by a learned potential and then loosely by DFT, which in a few left the potential's cell as it was.", "In our tests the cohesive energies of 22 transition metals missed by 0.4 eV per atom on average, and a compound carries its elements' errors in proportion.", "The states at the Fermi level are averaged over about 0.1 eV.", "A label such as Sr1 counts that element's sites, in the structure's order.", "Our list of phases has no other structure of this formula, so none was compared.", "Without a U, r²SCAN can turn an insulating oxide or halide with moments into a metal.", "The magnetic orders were compared without spin–orbit coupling, which is strong on Ir, and can change which is lowest.", "r²SCAN can give a metal moments that are too large, or that the real one lacks, and can choose the wrong order."], "caution": "Some of these results are doubtful; see the notes after them.", "structure": {"cell": {"a": 21.516, "b": 3.88, "c": 7.703, "beta": 100.3}, "sites": [["Sr", "2a", 0, 0, 0], ["Sr", "2a", 0.0004, 0, 0.5053], ["Sr", "2a", 0.1664, 0, 0.086], ["Sr", "2a", 0.1699, 0, 0.5874], ["Sr", "2a", 0.3715, 0, 0.6877], ["Sr", "2a", 0.3728, 0, 0.19], ["Ga", "2a", 0.5749, 0, 0.291], ["Ga", "2a", 0.5753, 0, 0.7894], ["Ir", "2a", 0.781, 0, 0.3923], ["Ir", "2a", 0.7812, 0, 0.8942], ["O", "2a", 0.0867, 0, 0.2975], ["O", "2a", 0.0871, 0, 0.7948], ["O", "2a", 0.2852, 0, 0.3947], ["O", "2a", 0.2856, 0, 0.8959], ["O", "2a", 0.484, 0, 0.2518], ["O", "2a", 0.4844, 0, 0.7381], ["O", "2a", 0.5831, 0, 0.0442], ["O", "2a", 0.5918, 0, 0.5486], ["O", "2a", 0.6915, 0, 0.3208], ["O", "2a", 0.6916, 0, 0.8764], ["O", "2a", 0.7659, 0, 0.6356], ["O", "2a", 0.7987, 0, 0.152], ["O", "2a", 0.8762, 0, 0.4604], ["O", "2a", 0.8768, 0, 0.9215]], "relaxed_in": "r²SCAN", "before_relaxation": {"source": "a calculated one, made by putting other elements into a structure from the Materials Project or the Crystallography Open Database and relaxing it with the learned potential PET-OMat", "space_group": "I4mm", "cell": {"a": 3.883, "c": 21.802}, "sites": [["Sr", "2a", 0, 0, 0], ["Sr", "2a", 0, 0, 0.1668], ["Sr", "2a", 0, 0, 0.3744], ["Ga", "2a", 0, 0, 0.5736], ["Ir", "2a", 0, 0, 0.7847], ["O", "2a", 0, 0, 0.4846], ["O", "2a", 0, 0, 0.6949], ["O", "2a", 0, 0, 0.8809], ["O", "4b", 0, 0.5, 0.0875], ["O", "4b", 0, 0.5, 0.2897]]}}, "values": {"formation_energy_eV_per_atom": -2.269, "energy_above_hull_meV_per_atom": 55, "cohesive_energy_eV_per_atom": 5.2, "band_gap_eV": 0.0, "states_at_fermi_level_per_eV_per_atom": 0.28, "unenhanced_sommerfeld_coefficient_mJ_per_K2_per_mol_of_atoms": 0.66, "density_g_per_cm3": 6.69, "volume_Å3_per_atom": 13.18, "magnetic_order": "ferromagnetic", "kind_of_order_is_decided_in_this_method": false, "net_moment_μB_per_formula_unit": 2.0, "formation_energy_with_spin_orbit_eV_per_atom": -2.281, "band_gap_with_spin_orbit_eV": 0.0, "states_at_fermi_level_with_spin_orbit_per_eV_per_atom": 0.24, "dimensions_of_bonding": 3, "is_polar": true, "nearest_neighbours_Å": {"Ir–O": 1.91, "Ga–O": 1.92, "Sr–O": 2.35}, "neighbours": {"Sr1, Sr2 and Sr5": "9 O at 2.39 to 2.96 Å", "Sr3": "10 O (8 at 2.56 to 2.64 and 2 at 3.17 Å) [2 more O at 3.41 Å]", "Sr4": "12 O at 2.55 to 3.12 Å [SrO₁₂ cuboctahedron]", "Sr6": "9 O at 2.35 to 2.85 Å", "Ga1 and Ga2": "6 O (5 at 1.92 to 1.96 and 1 at 2.47 to 2.48 Å) [GaO₅ square pyramid]", "Ir1 and Ir2": "6 O at 1.91 to 2.03 Å [IrO₆ octahedron, angles 83 to 95°]", "O1, O2, O7 and O8": "2 Ga at 1.94 to 1.96 Å (159 to 170° apart) and 4 Sr at 2.55 to 2.74 Å", "O3 and O4": "2 Ir at 1.94 Å (174 to 175° apart) and 4 Sr (2 at 2.65 to 2.67 and 2 at 3.11 to 3.17 Å)", "O5 and O6": "1 Ga at 1.92 to 1.93 Å and 5 Sr (1 at 2.35 to 2.39 and 4 at 2.71 to 2.81 Å)", "O9 and O10": "1 Ir at 1.91 Å, 1 Ga at 2.47 to 2.48 Å and 4 Sr at 2.64 to 2.93 Å", "O11": "2 Ir at 1.96 Å (161° apart) and 4 Sr (2 at 2.81 and 2 at 2.96 Å)", "O12": "2 Ir at 1.95 and 1.96 Å (158° apart) and 2 Sr at 2.50 Å", "O13 and O14": "1 Ir at 2.02 to 2.03 Å and 5 Sr at 2.61 to 2.85 Å"}, "shortest_distances_of_other_pairs_Å": {"Sr–Ga": 3.14, "Sr–Ir": 3.34, "Sr–Sr": 3.52, "Ga–Ga": 3.84, "Ir–Ir": 3.84}, "lowest_mixture_of_other_formulas": [{"formula": "Sr3IrO6", "space_group": "P1", "share_of_atoms": 0.347, "formation_energy_eV_per_atom": -2.306, "structure_is_by_analogy": true}, {"formula": "Sr3Ga4O9", "space_group": "P-1", "share_of_atoms": 0.333, "formation_energy_eV_per_atom": -2.548, "structure_is_from": "the Materials Project"}, {"formula": "Sr7Ir4O15", "space_group": "P2_1", "share_of_atoms": 0.181, "formation_energy_eV_per_atom": -2.135, "structure_is_by_analogy": true}, {"formula": "Sr5Ir3O12", "space_group": "P-62m", "share_of_atoms": 0.139, "formation_energy_eV_per_atom": -2.079, "structure_is_by_analogy": true}], "energy_above_that_mixture_meV_per_atom": 55}, "notes_on_the_results": {"notes": ["The crystal's relaxation began in space group I4mm with 12 atoms in the primitive cell, and didn't keep that symmetry.", "Through its 9 to 12 O, each Sr shares faces with 4 to 6 Sr, 0 to 4 Ga and 0 to 4 Ir, edges with 0 to 5 Sr and 0 to 4 Ir, and corners with 6 to 12 Sr, 0 to 1 Ga and 0 to 1 Ir. Through its 6 O, each Ga shares faces with 8 Sr, and corners with 1 Sr, 4 Ga (Ga–O–Ga 159 to 170°) and 1 Ir. Through its 6 O, each Ir shares faces with 6 Sr, edges with 2 Sr, and corners with 1 Sr, 1 Ga and 4 Ir (Ir–O–Ir 158 to 175°).", "The formation energy is relative to fcc Sr (ferromagnetic in r²SCAN, unlike the real metal; the moments lower that metal by about 8 meV per Sr atom), α-Ga, fcc Ir and O₂ molecules.", "The magnetic order is undecided, since an order that lay near or below parallel spins in rougher runs has no final run on this structure.", "By the formula's charges, its Ir has four 5d electrons, and in an octahedron spin–orbit coupling usually leaves such an ion with no moment (J = 0). So the real crystal may well have no moments on Ir, and no order of them. In our tests K₂OsBr₆ and Ba₂YIrO₆ kept their moments even with the coupling, though both are really non-magnetic (Warzanowski et al., doi:10.1103/PhysRevB.108.125120, 2023; and Hammerath et al., arXiv:1707.06027, 2017).", "With spin–orbit coupling, Ir's spin density can point many ways within each atom, and r²SCAN has no unique form for that. The run with it takes the locally collinear form, which follows the spin's direction at each point. The gap and Ir's spin can depend strongly on that choice, and on the code. The projected form, which is our DFT code's default and takes only the spin along one axis, tends to give narrower gaps, and the multicollinear form wider ones. None is known to be the most accurate. We haven't tested this form's energies or densities of states against another code."]}, "run_times": {"relaxation_and_ground_state": ["The learned potential PET-MAD, first guess at the structure, which DFT may not use (12 atoms): 13 s on 4 vCPUs (AMD EPYC).", "Our DFT code, r²SCAN single point, 14 runs: from 7 s (12 atoms, 243 k-points, light settings) to 99 s (12 atoms, 675 k-points, spin-polarised) on 4 vCPUs, summing to 7.6 min.", "Our DFT code, r²SCAN single point, 5 runs (spin-polarised): from 65 s (24 atoms, 320 k-points) to 7.4 min (48 atoms, 400 k-points) on 16 vCPUs (AMD EPYC), summing to 17 min.", "Our DFT code, r²SCAN single point (24 atoms, 800 k-points, spin-polarised): 7 s on one H100 GPU.", "Our DFT code, r²SCAN relaxation, 4 runs (spin-polarised): from 15 s (12 atoms, 256 k-points, 7 steps) to 4.8 min (48 atoms, 75 k-points, 7 steps) on 16 vCPUs (AMD EPYC), summing to 8.8 min.", "Our DFT code, r²SCAN single point with band energies, 3 runs (24 atoms, 320 k-points, spin-polarised): from 68 s (bands at 15 k-points) to 2.2 min (bands at 225 k-points) on 16 vCPUs (AMD EPYC), summing to 4.5 min.", "Our DFT code, r²SCAN single point (24 atoms, 64 k-points, with the density of states on a finer mesh, spin-polarised): 5.5 min on 16 vCPUs (Intel Xeon).", "Our DFT code, r²SCAN+SOC single point (24 atoms, 64 k-points, with the density of states on a finer mesh): 16 min on 16 vCPUs (Intel Xeon).", "Together these used 14 vCPU-hours and 7 s of an H100."]}}